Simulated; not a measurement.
{"formula": "BaCu2SnSeS3", "space_group": "P1", "property": "band gap", "method": {"name": "HSE06, without phonons or spin–orbit coupling, but for the values that name the coupling", "program": "dft", "known_error": "In our tests on 80 compounds of Cu or Ag, HSE06 missed the measured gap by 0.35 eV on average, and was usually too narrow."}, "notes": ["The change that spin–orbit coupling makes to the gap is from HSE06 made self-consistent with it."], "caution": "The crystal's structure or ground state is in some doubt; see the notes after the results.", "values": {"band_gap_eV": 1.97, "gap_type": "direct", "valence_top_at": "Γ", "conduction_bottom_at": "Γ", "least_direct_gap_eV": 1.97, "band_gap_with_spin_orbit_eV": 1.96, "least_direct_gap_with_spin_orbit_eV": 1.96}, "measured": ["Measured on Cu2BaSnSeS3 (P31): band gap 1.8 eV."], "structure": {"cell": {"a": 6.273, "b": 6.442, "c": 6.338, "alpha": 60.68, "beta": 60.45, "gamma": 79.04}, "sites": [["Ba", "1a", 0, 0, 0], ["Cu", "1a", 0.1981, 0.6132, 0.6552], ["Cu", "1a", 0.7738, 0.3732, 0.4918], ["Sn", "1a", 0.4936, 0.4932, 0.0094], ["Se", "1a", 0.4927, 0.8483, 0.5853], ["S", "1a", 0.1379, 0.4909, 0.4174], ["S", "1a", 0.5048, 0.1598, 0.9288], ["S", "1a", 0.8502, 0.4955, 0.0648]], "relaxed_in": "r²SCAN+rVV10", "starting_structure": "a calculated one from the Open Quantum Materials Database"}, "ground_state": {"method": "r²SCAN+rVV10", "program": "dft", "energy_above_hull_meV_per_atom": 34, "band_gap_eV": 1.12, "band_gap_with_spin_orbit_eV": 1.12, "magnetic_order": "none"}, "notes_on_the_results": {"notes": ["The remaining notes are on the crystal's structure and ground state.", "The crystal's relaxation moved far from the starting structure."]}, "run_times": {"this_property": ["HSE06 single point with band energies (8 atoms, 5×5×5 k-mesh, bands at 7 k-points): 67 s on 16 vCPUs (AMD EPYC).", "HSE06 single point (8 atoms, 3×3×3 k-mesh): 15 s on 16 vCPUs (AMD EPYC).", "HSE06+SOC single point (8 atoms, 3×3×3 k-mesh): 85 s on 16 vCPUs (AMD EPYC).", "Together these used 45 vCPU-minutes."]}}